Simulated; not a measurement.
{"material": "amorphous SiO₂ on Si", "family": "amorphous insulators on silicon, germanium and other cubic channels", "design": {"channel": "Si", "host": "Si", "guest": "Si", "share": 0.5, "nitrogen": 0}, "what": "one periodic stack of amorphous SiO₂ and Si(001), with two interfaces", "formula": "O102Si131", "method": "A stack is periodic, with two abrupt interfaces on Si(001), and has no native oxide, interlayer, hydrogen or fixed charge. The insulator has just enough extra anions to take the electrons of the faces' cut bonds. The insulator was melted and quenched between the faces by the learned potential PET-MAD, with every mass set to 25 u, under restraints that keep the channel whole, its back bonds free of anions, the anions apart and the film unpolarised. Then r²SCAN relaxed it for up to about eight steps at one k-point, with the channel's inner planes held, and lined up the two sides by the potentials at their atoms. The insulator's edges are medians over 6 cells of the glass alone, which PET-MAD quenched and r²SCAN relaxed. They are from PBE0 with 1/ε∞ of exact exchange, in one snapshot of PET-MAD's zero-point and 300 K vibrations. The channel's edges are HSE06's at r²SCAN's lattice, with the valence edge raised as spin–orbit coupling raises r²SCAN's. The code is our DFT code, but for the channel's lattice and spin–orbit shift and the glass's ε∞, which are VASP's.", "check_against_measurements": {"summary": "This method failed its check, against internal photoemission from one group on 12 channels and photoemission from seven groups on silicon. Between channels, a change in the insulator's conduction edge over the channel's valence edge was 0.68 eV off (root mean square), where 0.5 was allowed and predicting no change gives 0.70. A change of insulator was 0.69 eV off for electrons, against 0.64, and 0.87 for holes, against 0.92. Without silica, both were about twice as far off as predicting no change. Against internal photoemission, the conduction edges of insulators other than silica lay 0.5 eV too low on silicon, on average, and 0.5 eV too high on germanium. Barriers for holes were 0.7 eV too high on average, and Al₂O₃'s and HfO₂'s on silicon 0.9 to 2.3 eV too high. Nine of the alloy channels weren't compared, SiGe among them. The channel's gap, which the barrier for electrons subtracts, is unchecked, as are the density, the permittivity and the bonds.", "properties": {}}, "caveats": ["The potential feels no long-range field, and it sets where the ions near the interface end up, and so the interface's dipole. Melting eight pairs again in r²SCAN moved their mean barriers by up to 0.7 eV, and the standard errors leave that out.", "A stack has a gap if r²SCAN gives it over 0.3 eV at its one k-point. The others are averaged in, and the mean is unsound if they are the majority.", "By our own rule, a cell is partly crystallised if its cations' strongest Bragg peak is over half a perfect crystal's. Glassy ones have 0.15 to 0.4 of it, and some lie between.", "The hybrid's gaps of these glasses can miss those of real films by about 2 eV either way. Silica's is 9.9 eV against a measured 8.9 (Afanas'ev and Stesmans, 2000)."], "against_photoemission": "In this design's mean, the insulator's conduction edge over the channel's valence edge is within 0.1 eV of the median of 3 series of measurements (whose values span 0.2 eV), and the barrier for holes is 1.02 eV above the median of 5 series of measurements (whose values span 0.5 eV).", "this_stack": {"electron_barrier_ev": 3.246, "hole_barrier_ev": null, "r2scan_gap_at_one_k_point_ev": 0.71}, "mean_of_all_stacks": {"electron_barrier_ev": 3.196, "hole_barrier_ev": null, "percent_with_a_gap": 100.0}, "partly_crystallised": false, "strongest_bragg_peak_of_the_cations": 0.22, "mean_atom_of_the_channel_faces": {"bonds_to_insulator_anions": 2.0, "bonds_to_insulator_cations": 0.0, "bonds_along_the_face": 0.0, "share_with_under_four_bonds": 0.125}, "largest_force_left_ev_angstrom": 0.104, "quench_ps": 13.8, "structure_from_learned_potential": {"lattice_angstrom": [[10.88, 0.0, 0.0], [0.0, 10.88, 0.0], [0.0, 0.0, 32.275]], "sites_fractional": [["Si", 0.9491, 0.9203, 0.415], ["Si", 0.2731, 0.2609, 0.4325], ["Si", 0.0466, 0.5284, 0.4222], ["Si", 0.2482, 0.7362, 0.4286], ["Si", 0.5174, 0.0357, 0.4169], ["Si", 0.7378, 0.2229, 0.4181], ["Si", 0.5479, 0.5333, 0.4219], ["Si", 0.7024, 0.7752, 0.4214], ["Si", 0.1432, 0.3766, 0.3838], ["Si", 0.3721, 0.1421, 0.3807], ["Si", 0.1368, 0.8697, 0.3837], ["Si", 0.3851, 0.6271, 0.3838], ["Si", 0.638, 0.3789, 0.3804], ["Si", 0.8792, 0.106, 0.3806], ["Si", 0.6068, 0.8902, 0.3732], ["Si", 0.9051, 0.6377, 0.3794], ["Si", 0.0065, 0.2489, 0.3412], ["Si", 0.2513, 0.0057, 0.3398], ["Si", 0.0163, 0.7587, 0.3348], ["Si", 0.2575, 0.5023, 0.339], ["Si", 0.5034, 0.2577, 0.3378], ["Si", 0.7496, 0.0009, 0.3349], ["Si", 0.4939, 0.7485, 0.3359], ["Si", 0.7614, 0.5092, 0.339], ["Si", 0.125, 0.125, 0.295], ["Si", 0.375, 0.375, 0.295], ["Si", 0.125, 0.625, 0.295], ["Si", 0.375, 0.875, 0.295], ["Si", 0.625, 0.125, 0.295], ["Si", 0.875, 0.375, 0.295], ["Si", 0.625, 0.625, 0.295], ["Si", 0.875, 0.875, 0.295], ["Si", 0.0, 0.0, 0.2528], ["Si", 0.25, 0.25, 0.2528], ["Si", 0.0, 0.5, 0.2528], ["Si", 0.25, 0.75, 0.2528], ["Si", 0.5, 0.0, 0.2528], ["Si", 0.75, 0.25, 0.2528], ["Si", 0.5, 0.5, 0.2528], ["Si", 0.75, 0.75, 0.2528], ["Si", 0.125, 0.375, 0.2107], ["Si", 0.375, 0.125, 0.2107], ["Si", 0.125, 0.875, 0.2107], ["Si", 0.375, 0.625, 0.2107], ["Si", 0.625, 0.375, 0.2107], ["Si", 0.875, 0.125, 0.2107], ["Si", 0.625, 0.875, 0.2107], ["Si", 0.875, 0.625, 0.2107], ["Si", 0.0, 0.25, 0.1685], ["Si", 0.25, 0.0, 0.1685], ["Si", 0.0, 0.75, 0.1685], ["Si", 0.25, 0.5, 0.1685], ["Si", 0.5, 0.25, 0.1685], ["Si", 0.75, 0.0, 0.1685], ["Si", 0.5, 0.75, 0.1685], ["Si", 0.75, 0.5, 0.1685], ["Si", 0.125, 0.125, 0.1264], ["Si", 0.375, 0.375, 0.1264], ["Si", 0.125, 0.625, 0.1264], ["Si", 0.375, 0.875, 0.1264], ["Si", 0.625, 0.125, 0.1264], ["Si", 0.875, 0.375, 0.1264], ["Si", 0.625, 0.625, 0.1264], ["Si", 0.875, 0.875, 0.1264], ["Si", 0.0038, 0.9974, 0.0844], ["Si", 0.2458, 0.2585, 0.0842], ["Si", 0.997, 0.5027, 0.0876], ["Si", 0.2503, 0.749, 0.0836], ["Si", 0.4913, 0.0074, 0.0832], ["Si", 0.7474, 0.2502, 0.0856], ["Si", 0.5, 0.4937, 0.0789], ["Si", 0.7444, 0.7512, 0.0861], ["Si", 0.123, 0.3949, 0.0437], ["Si", 0.3742, 0.1459, 0.0403], ["Si", 0.1257, 0.8684, 0.0395], ["Si", 0.3629, 0.6218, 0.0386], ["Si", 0.6324, 0.3545, 0.0362], ["Si", 0.8726, 0.1268, 0.046], ["Si", 0.6241, 0.8802, 0.0445], ["Si", 0.8597, 0.6091, 0.0475], ["Si", 0.997, 0.2597, 0.0098], ["Si", 0.1968, 0.0598, 0.0149], ["Si", 0.9648, 0.75, 0.0093], ["Si", 0.2224, 0.5174, 0.9906], ["Si", 0.5701, 0.2391, 0.9762], ["Si", 0.7792, 0.9783, 0.0045], ["Si", 0.4934, 0.7575, 0.0052], ["Si", 0.7902, 0.4573, 0.9974], ["O", 0.0895, 0.4429, 0.5392], ["Si", 0.281, 0.0302, 0.6231], ["Si", 0.9759, 0.8872, 0.878], ["O", 0.6356, 0.1898, 0.8643], ["Si", 0.2258, 0.3986, 0.5496], ["O", 0.5174, 0.3777, 0.5395], ["O", 0.4426, 0.2763, 0.8127], ["O", 0.3828, 0.9318, 0.7361], ["O", 0.2035, 0.2682, 0.7882], ["O", 0.2392, 0.2533, 0.5385], ["O", 0.7777, 0.5141, 0.8027], ["O", 0.4813, 0.1183, 0.6771], ["O", 0.0232, 0.8821, 0.8312], ["O", 0.6766, 0.2576, 0.9411], ["Si", 0.9647, 0.392, 0.8805], ["O", 0.3856, 0.6993, 0.6439], ["O", 0.3543, 0.0161, 0.9223], ["O", 0.3365, 0.1651, 0.6125], ["Si", 0.899, 0.2647, 0.7226], ["O", 0.9895, 0.4535, 0.4613], ["O", 0.8554, 0.7734, 0.4084], ["O", 0.5951, 0.4093, 0.8781], ["Si", 0.0369, 0.9911, 0.5684], ["O", 0.581, 0.6317, 0.8985], ["O", 0.8606, 0.406, 0.525], ["O", 0.1452, 0.0081, 0.603], ["O", 0.7696, 0.9999, 0.9545], ["O", 0.9655, 0.85, 0.7556], ["Si", 0.5034, 0.5242, 0.8751], ["O", 0.9355, 0.6636, 0.588], ["Si", 0.7601, 0.0588, 0.5629], ["O", 0.1246, 0.3243, 0.6521], ["O", 0.9404, 0.3301, 0.5973], ["O", 0.0078, 0.5189, 0.9037], ["O", 0.7906, 0.2572, 0.8045], ["O", 0.5856, 0.566, 0.7623], ["O", 0.5592, 0.6445, 0.9802], ["Si", 0.7247, 0.613, 0.7694], ["Si", 0.5252, 0.6701, 0.6283], ["Si", 0.9506, 0.7388, 0.5458], ["O", 0.0452, 0.7701, 0.9006], ["Si", 0.3462, 0.2908, 0.774], ["O", 0.5174, 0.5337, 0.6076], ["Si", 0.0969, 0.1649, 0.781], ["O", 0.2401, 0.7584, 0.7038], ["O", 0.2473, 0.3968, 0.9611], ["Si", 0.9835, 0.6562, 0.6351], ["O", 0.8982, 0.2954, 0.6745], ["O", 0.7624, 0.0291, 0.5134], ["O", 0.2988, 0.8031, 0.4713], ["O", 0.3903, 0.9412, 0.605], ["O", 0.8246, 0.3503, 0.8891], ["Si", 0.8163, 0.8648, 0.7603], ["Si", 0.5317, 0.1661, 0.8287], ["Si", 0.4353, 0.4154, 0.4986], ["O", 0.7835, 0.6126, 0.7231], ["O", 0.3651, 0.3334, 0.6671], ["O", 0.9755, 0.6346, 0.5112], ["O", 0.0133, 0.1605, 0.8232], ["O", 0.6627, 0.6333, 0.425], ["O", 0.4407, 0.8623, 0.9731], ["Si", 0.4469, 0.5598, 0.7791], ["Si", 0.7438, 0.1376, 0.7766], ["O", 0.9541, 0.6774, 0.9654], ["O", 0.6323, 0.6848, 0.6638], ["O", 0.0989, 0.1516, 0.9909], ["Si", 0.0633, 0.1417, 0.8702], ["Si", 0.0799, 0.8912, 0.785], ["O", 0.9034, 0.3899, 0.75], ["O", 0.0493, 0.85, 0.5512], ["O", 0.017, 0.1898, 0.7396], ["O", 0.0494, 0.2736, 0.8941], ["Si", 0.36, 0.3674, 0.9302], ["O", 0.2035, 0.0987, 0.8642], ["O", 0.6281, 0.1277, 0.4325], ["O", 0.2676, 0.0257, 0.6739], ["O", 0.926, 0.9242, 0.465], ["O", 0.3826, 0.315, 0.464], ["O", 0.172, 0.6182, 0.956], ["O", 0.5308, 0.0934, 0.9713], ["Si", 0.4392, 0.224, 0.6435], ["Si", 0.2494, 0.4039, 0.6468], ["O", 0.9781, 0.5146, 0.6496], ["O", 0.2396, 0.53, 0.6725], ["O", 0.0044, 0.0262, 0.8954], ["Si", 0.5687, 0.4081, 0.5867], ["O", 0.1455, 0.6305, 0.4404], ["O", 0.7157, 0.4286, 0.5867], ["O", 0.2826, 0.021, 0.512], ["Si", 0.5118, 0.9037, 0.5779], ["O", 0.3605, 0.1776, 0.7407], ["O", 0.9713, 0.4107, 0.8307], ["O", 0.5603, 0.7724, 0.5941], ["O", 0.3718, 0.4368, 0.7627], ["O", 0.8821, 0.7318, 0.6611], ["Si", 0.6546, 0.6369, 0.942], ["O", 0.5867, 0.933, 0.9108], ["O", 0.7302, 0.7636, 0.9425], ["O", 0.7536, 0.752, 0.7875], ["O", 0.7583, 0.2063, 0.5645], ["O", 0.9027, 0.3582, 0.985], ["Si", 0.9779, 0.4854, 0.51], ["O", 0.7751, 0.1838, 0.7301], ["Si", 0.8039, 0.9011, 0.4938], ["O", 0.3917, 0.6888, 0.7626], ["O", 0.2636, 0.4274, 0.597], ["O", 0.4699, 0.3407, 0.9623], ["Si", 0.7585, 0.7195, 0.6887], ["O", 0.4564, 0.561, 0.8297], ["Si", 0.3361, 0.1099, 0.8838], ["O", 0.6005, 0.1171, 0.7877], ["Si", 0.6858, 0.3017, 0.8932], ["O", 0.8247, 0.8046, 0.5309], ["Si", 0.8206, 0.3403, 0.5681], ["O", 0.8931, 0.013, 0.5831], ["O", 0.6965, 0.8439, 0.4654], ["Si", 0.9855, 0.3684, 0.6429], ["O", 0.0628, 0.0898, 0.5311], ["O", 0.4578, 0.9753, 0.4577], ["Si", 0.1908, 0.1382, 0.5111], ["Si", 0.0474, 0.644, 0.9283], ["O", 0.8001, 0.9996, 0.782], ["O", 0.2006, 0.807, 0.7804], ["Si", 0.2496, 0.6753, 0.6631], ["O", 0.6313, 0.9986, 0.5806], ["Si", 0.3737, 0.0604, 0.7088], ["O", 0.3141, 0.4774, 0.5189], ["O", 0.8834, 0.8729, 0.0068], ["O", 0.5444, 0.2888, 0.6162], ["O", 0.7421, 0.5207, 0.9539], ["O", 0.3834, 0.489, 0.9028], ["O", 0.4372, 0.0702, 0.8499], ["Si", 0.7294, 0.897, 0.9204], ["O", 0.4647, 0.8794, 0.5307], ["O", 0.5158, 0.5083, 0.4706], ["Si", 0.4819, 0.9762, 0.944], ["O", 0.1244, 0.7083, 0.6369], ["O", 0.751, 0.8494, 0.7147], ["O", 0.1777, 0.1839, 0.463], ["O", 0.8259, 0.8828, 0.8826], ["Si", 0.8597, 0.391, 0.7978], ["Si", 0.3085, 0.801, 0.7456], ["O", 0.3473, 0.2491, 0.9009], ["O", 0.1403, 0.0246, 0.7749], ["Si", 0.3738, 0.917, 0.4934]]}, "structure_after_r2scan": {"lattice_angstrom": [[10.88, 0.0, 0.0], [0.0, 10.88, 0.0], [0.0, 0.0, 32.275]], "sites_fractional": [["Si", 0.945, 0.9272, 0.4133], ["Si", 0.2729, 0.2591, 0.4297], ["Si", 0.0456, 0.5275, 0.4204], ["Si", 0.2454, 0.736, 0.4266], ["Si", 0.5187, 0.0368, 0.4158], ["Si", 0.7412, 0.2284, 0.4322], ["Si", 0.5491, 0.5274, 0.4186], ["Si", 0.699, 0.7744, 0.4186], ["Si", 0.1417, 0.3753, 0.3821], ["Si", 0.374, 0.1419, 0.3788], ["Si", 0.1336, 0.8715, 0.3825], ["Si", 0.3848, 0.6268, 0.3828], ["Si", 0.6454, 0.3674, 0.3816], ["Si", 0.8661, 0.116, 0.3826], ["Si", 0.6062, 0.8935, 0.3711], ["Si", 0.9023, 0.6346, 0.3782], ["Si", 0.0029, 0.2453, 0.341], ["Si", 0.2514, 0.0054, 0.3389], ["Si", 0.0142, 0.757, 0.3344], ["Si", 0.2575, 0.5029, 0.3381], ["Si", 0.5066, 0.2608, 0.3372], ["Si", 0.7533, 0.0036, 0.3347], ["Si", 0.494, 0.7483, 0.3353], ["Si", 0.7579, 0.506, 0.3391], ["Si", 0.125, 0.125, 0.295], ["Si", 0.375, 0.375, 0.295], ["Si", 0.125, 0.625, 0.295], ["Si", 0.375, 0.875, 0.295], ["Si", 0.625, 0.125, 0.295], ["Si", 0.875, 0.375, 0.295], ["Si", 0.625, 0.625, 0.295], ["Si", 0.875, 0.875, 0.295], ["Si", 0.0, 0.0, 0.2528], ["Si", 0.25, 0.25, 0.2528], ["Si", 0.0, 0.5, 0.2528], ["Si", 0.25, 0.75, 0.2528], ["Si", 0.5, 0.0, 0.2528], ["Si", 0.75, 0.25, 0.2528], ["Si", 0.5, 0.5, 0.2528], ["Si", 0.75, 0.75, 0.2528], ["Si", 0.125, 0.375, 0.2107], ["Si", 0.375, 0.125, 0.2107], ["Si", 0.125, 0.875, 0.2107], ["Si", 0.375, 0.625, 0.2107], ["Si", 0.625, 0.375, 0.2107], ["Si", 0.875, 0.125, 0.2107], ["Si", 0.625, 0.875, 0.2107], ["Si", 0.875, 0.625, 0.2107], ["Si", 0.0, 0.25, 0.1685], ["Si", 0.25, 0.0, 0.1685], ["Si", 0.0, 0.75, 0.1685], ["Si", 0.25, 0.5, 0.1685], ["Si", 0.5, 0.25, 0.1685], ["Si", 0.75, 0.0, 0.1685], ["Si", 0.5, 0.75, 0.1685], ["Si", 0.75, 0.5, 0.1685], ["Si", 0.125, 0.125, 0.1264], ["Si", 0.375, 0.375, 0.1264], ["Si", 0.125, 0.625, 0.1264], ["Si", 0.375, 0.875, 0.1264], ["Si", 0.625, 0.125, 0.1264], ["Si", 0.875, 0.375, 0.1264], ["Si", 0.625, 0.625, 0.1264], ["Si", 0.875, 0.875, 0.1264], ["Si", 0.0025, 0.9971, 0.0844], ["Si", 0.2449, 0.2581, 0.0842], ["Si", 0.9967, 0.5031, 0.0873], ["Si", 0.2502, 0.7492, 0.0833], ["Si", 0.491, 0.0068, 0.0828], ["Si", 0.7472, 0.2497, 0.0851], ["Si", 0.4997, 0.4927, 0.0782], ["Si", 0.7443, 0.7503, 0.0856], ["Si", 0.1224, 0.3938, 0.0434], ["Si", 0.3755, 0.1484, 0.0399], ["Si", 0.1264, 0.8705, 0.0389], ["Si", 0.3617, 0.6212, 0.0375], ["Si", 0.6319, 0.3542, 0.0351], ["Si", 0.8714, 0.1248, 0.0455], ["Si", 0.6236, 0.8788, 0.0434], ["Si", 0.8605, 0.6095, 0.0465], ["Si", 0.9958, 0.2589, 0.0094], ["Si", 0.1982, 0.0635, 0.0143], ["Si", 0.9667, 0.75, 0.0086], ["Si", 0.2223, 0.5135, 0.9897], ["Si", 0.5723, 0.2411, 0.9745], ["Si", 0.7799, 0.9756, 0.0033], ["Si", 0.4926, 0.7569, 0.0036], ["Si", 0.7905, 0.4571, 0.9971], ["O", 0.0892, 0.4493, 0.5395], ["Si", 0.2784, 0.029, 0.62], ["Si", 0.9754, 0.8833, 0.8769], ["O", 0.6365, 0.1883, 0.8617], ["Si", 0.225, 0.3983, 0.5469], ["O", 0.5155, 0.3769, 0.537], ["O", 0.4464, 0.2749, 0.8087], ["O", 0.3813, 0.9295, 0.7328], ["O", 0.2044, 0.2634, 0.7863], ["O", 0.2332, 0.2531, 0.5355], ["O", 0.7772, 0.51, 0.7996], ["O", 0.48, 0.1152, 0.6742], ["O", 0.0228, 0.877, 0.8298], ["O", 0.6781, 0.2577, 0.9385], ["Si", 0.9631, 0.3915, 0.8786], ["O", 0.3825, 0.6975, 0.6405], ["O", 0.3563, 0.0178, 0.9203], ["O", 0.3359, 0.163, 0.6093], ["Si", 0.9006, 0.261, 0.7208], ["O", 0.9981, 0.4506, 0.4606], ["O", 0.8511, 0.7718, 0.4054], ["O", 0.5901, 0.4051, 0.8745], ["Si", 0.0335, 0.9911, 0.5655], ["O", 0.5863, 0.6279, 0.8958], ["O", 0.8616, 0.4077, 0.5235], ["O", 0.1423, 0.0089, 0.6001], ["O", 0.7676, 0.0002, 0.9531], ["O", 0.9649, 0.8442, 0.754], ["Si", 0.5029, 0.5238, 0.8732], ["O", 0.9345, 0.6607, 0.5853], ["Si", 0.7566, 0.0578, 0.5599], ["O", 0.1247, 0.3219, 0.6479], ["O", 0.9366, 0.3243, 0.5951], ["O", 0.0068, 0.5173, 0.902], ["O", 0.7928, 0.2537, 0.8022], ["O", 0.5834, 0.5612, 0.7602], ["O", 0.5539, 0.645, 0.9766], ["Si", 0.7224, 0.6086, 0.7669], ["Si", 0.5226, 0.6693, 0.6253], ["Si", 0.9471, 0.7379, 0.5434], ["O", 0.0442, 0.7661, 0.8992], ["Si", 0.3458, 0.2886, 0.7714], ["O", 0.5169, 0.5326, 0.6051], ["Si", 0.097, 0.1607, 0.7796], ["O", 0.2403, 0.7553, 0.7011], ["O", 0.2476, 0.3942, 0.9593], ["Si", 0.9809, 0.6521, 0.6324], ["O", 0.9008, 0.2913, 0.6727], ["O", 0.7579, 0.0245, 0.5111], ["O", 0.2929, 0.8004, 0.4703], ["O", 0.3868, 0.9388, 0.6022], ["O", 0.821, 0.3536, 0.8851], ["Si", 0.8158, 0.8604, 0.7581], ["Si", 0.5324, 0.1643, 0.8263], ["Si", 0.4348, 0.4139, 0.4956], ["O", 0.7789, 0.6088, 0.7202], ["O", 0.3642, 0.3301, 0.6643], ["O", 0.9727, 0.6355, 0.5083], ["O", 0.013, 0.1564, 0.8216], ["O", 0.6599, 0.6322, 0.4218], ["O", 0.4403, 0.8636, 0.9718], ["Si", 0.4446, 0.5577, 0.7773], ["Si", 0.7453, 0.134, 0.7747], ["O", 0.9568, 0.6736, 0.965], ["O", 0.6286, 0.6858, 0.6612], ["O", 0.0982, 0.1532, 0.9897], ["Si", 0.0624, 0.1393, 0.8688], ["Si", 0.0787, 0.8865, 0.7836], ["O", 0.9045, 0.3868, 0.7479], ["O", 0.0455, 0.8493, 0.549], ["O", 0.019, 0.1871, 0.7379], ["O", 0.0446, 0.2711, 0.8921], ["Si", 0.3608, 0.3683, 0.9284], ["O", 0.2034, 0.0993, 0.8627], ["O", 0.6243, 0.1237, 0.435], ["O", 0.2654, 0.0252, 0.6709], ["O", 0.9229, 0.9169, 0.4635], ["O", 0.3817, 0.3121, 0.4617], ["O", 0.174, 0.6142, 0.9543], ["O", 0.5319, 0.0956, 0.9691], ["Si", 0.4384, 0.2213, 0.6405], ["Si", 0.2498, 0.4011, 0.6435], ["O", 0.9753, 0.5104, 0.6467], ["O", 0.2392, 0.5268, 0.6694], ["O", 0.0051, 0.0226, 0.8936], ["Si", 0.5672, 0.4068, 0.5839], ["O", 0.1447, 0.6294, 0.4383], ["O", 0.7141, 0.4268, 0.5843], ["O", 0.2813, 0.0212, 0.5096], ["Si", 0.509, 0.903, 0.575], ["O", 0.3588, 0.1762, 0.7375], ["O", 0.9727, 0.4094, 0.8285], ["O", 0.5571, 0.7712, 0.5911], ["O", 0.3685, 0.4356, 0.7605], ["O", 0.8788, 0.7272, 0.6583], ["Si", 0.6553, 0.6355, 0.9404], ["O", 0.586, 0.9319, 0.9092], ["O", 0.7303, 0.7624, 0.941], ["O", 0.7514, 0.7478, 0.7847], ["O", 0.7545, 0.2056, 0.5606], ["O", 0.902, 0.3574, 0.984], ["Si", 0.9791, 0.4862, 0.5085], ["O", 0.7767, 0.1798, 0.7281], ["Si", 0.7992, 0.8963, 0.4916], ["O", 0.3917, 0.6868, 0.7599], ["O", 0.2684, 0.4251, 0.594], ["O", 0.4729, 0.3424, 0.9593], ["Si", 0.7557, 0.717, 0.6861], ["O", 0.4545, 0.561, 0.8277], ["Si", 0.3365, 0.1112, 0.8822], ["O", 0.6019, 0.1132, 0.7856], ["Si", 0.6838, 0.3015, 0.8908], ["O", 0.8198, 0.8025, 0.5297], ["Si", 0.8185, 0.3385, 0.5652], ["O", 0.8901, 0.0137, 0.5804], ["O", 0.6926, 0.8385, 0.4634], ["Si", 0.9843, 0.3642, 0.6401], ["O", 0.0598, 0.0874, 0.5277], ["O", 0.4507, 0.9676, 0.4536], ["Si", 0.188, 0.1369, 0.5079], ["Si", 0.048, 0.6408, 0.9276], ["O", 0.8007, 0.9954, 0.7795], ["O", 0.1996, 0.8033, 0.7777], ["Si", 0.2477, 0.6723, 0.6604], ["O", 0.628, 0.9982, 0.5784], ["Si", 0.3716, 0.0587, 0.7058], ["O", 0.3128, 0.4753, 0.5156], ["O", 0.8866, 0.8727, 0.002], ["O", 0.5427, 0.2871, 0.6132], ["O", 0.7422, 0.5196, 0.953], ["O", 0.3829, 0.491, 0.901], ["O", 0.4346, 0.0716, 0.847], ["Si", 0.7286, 0.8963, 0.9193], ["O", 0.4629, 0.8798, 0.5278], ["O", 0.5143, 0.5072, 0.4678], ["Si", 0.4826, 0.9772, 0.9428], ["O", 0.1215, 0.7046, 0.6347], ["O", 0.7513, 0.8467, 0.7123], ["O", 0.1767, 0.1814, 0.4598], ["O", 0.8253, 0.8816, 0.8812], ["Si", 0.8612, 0.3881, 0.7958], ["Si", 0.3075, 0.7984, 0.743], ["O", 0.3483, 0.2516, 0.898], ["O", 0.1383, 0.0199, 0.7731], ["Si", 0.37, 0.9152, 0.4907]]}, "definitions": "The barrier for holes is the channel's valence edge less the insulator's, and that for electrons is the insulator's conduction edge less the channel's. By our own rule, the glass's valence edge passes over one filled level for every 20 anions, which in oxides usually puts it 0.2 to 0.7 eV under the highest, and with nitrogen can put it further. Its conduction edge passes over up to as many empty levels that are spread over fewer than ten atoms.", "notes_on_the_results": {"why_null": "The main method's barriers for holes are left null, as their mean misses the measurements on this pair by over 1 eV. So are any other method's that miss by as much, and any estimate that is made from them."}, "run_times": ["r²SCAN and HSE06 on the channel's crystal in our DFT code (8 atoms): 26 s on 16 vCPUs (Intel Xeon).", "melt, quench and vibrations of the glass with PET-MAD, 6 runs (117 atoms): 2,438 to 2,602 s each on 4 vCPUs (AMD EPYC).", "r²SCAN relaxation of the glass in our DFT code, 6 runs (117 atoms): 114 to 294 s each on 16 vCPUs (AMD EPYC, Intel Xeon).", "levels of the glass in our DFT code, once with HSE06 and twice with dielectric-dependent PBE0, 6 runs (117 atoms): 205 to 374 s each on 16 vCPUs (AMD EPYC, Intel Xeon).", "melt and quench of the insulator on the channel with PET-MAD, 10 runs (233 atoms): 681 to 1,278 s each on 16 vCPUs (AMD EPYC, Intel Xeon).", "r²SCAN relaxation of the stack in our DFT code, 10 runs (233 atoms): 61 to 306 s each on 16 vCPUs (AMD EPYC, Intel Xeon)."]}